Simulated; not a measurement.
{"step": "NH2* + O* → NH* + OH*", "face": "C54-TiSi₂(131)", "about": "Part of a network of reactions for the thermal atomic layer deposition of TiSi2 on itself. The slab was cut from the crystal at rev-vdW-DF2's lattice (a = 4.805, b = 8.267, c = 8.541 Å), and is 7.5 Å thick, with its lowest 50% of atoms held and Si and Ti outermost. In rev-vdW-DF2 its surface energy is 10% above that of the lowest face that was tried, (111), at chemical potentials midway between those of the film's equilibria with its two neighbouring solids. In rev-vdW-DF2's tests of this slab with Cl, CO and an adatom, a finer k-mesh than the energies' moved an energy of adsorption by up to 0.01 eV (0.8%), a wider cell (where the site was the same) by 0.008 eV (0.5%), and more held layers by 0.01 eV (0.7%), where the percentages are of those energies' mean size. By rev-vdW-DF2's static energies this ending would take up more Si even at the film's Si-poor limit, so a lone fragment here binds to a face that would probably be partly covered. The film is taken to be this form of the crystal, though it may grow in another, or be amorphous.", "method": "Plane-wave PAW DFT in our DFT code. rev-vdW-DF2 made the structures and vibrations, from starts that learned potentials proposed, and r²SCAN+rVV10, optB88-vdW and RPBE are single points on those structures. optB88-vdW is close kin to rev-vdW-DF2, so their agreement shows little, and RPBE has no dispersion, so it binds large fragments too weakly. A star marks what is adsorbed. Each fragment is alone in its cell on a clean face, where a film that grows is crowded and rough. Energies are electronic, with no zero-point energy unless they say so. The slab is Ti24Si48, with its lowest 36 atoms held, in a cell of 1.11 nm² by 22.5 Å, with a dipole correction. Its k-mesh is 2×2 shifted for structures and 3×3 shifted for energies, which are extrapolated from a Gaussian smearing of 0.2 eV. Each energy had a search for lower electronic states. rev-vdW-DF2's also tested for a magnet, and the other methods have spin only where it found one. Wavenumbers are with the slab held still, so by the reduced mass the stretch of a bond to one of its atoms is too low, by up to about half where that atom is much the lighter. Reactants and products are each at their lowest found, and apart, from runs that aren't among those timed here. Atoms count as bonded within 1.22 times the sum of their covalent radii plus 0.1 Å, and hollows of different stacking aren't told apart.", "search": "The learned potential PET-MAD began 18 scans and 40 guesses with the bonds half made, and refined the lowest, which it also tried at 24 other places. Another learned potential climbed from 32 copies of the lowest tops. DFT tried 3 of the lowest paths, and a lower one may exist. Moves between sites and conformers are taken to be faster than the step. One calculator jumped between all these structures, which is the likely cause of any warning on its trajectory's energy.", "known_errors": ["Against 15 barriers of small molecules on Ru, Rh, Ir and NiAl, derived from measurements (three are those of functionals that match molecular beams, one of them RPBE), the mean absolute error was 0.41 eV (46% of the mean size) in rev-vdW-DF2, 0.50 (55%) in r²SCAN+rVV10, 0.35 (39%) in optB88-vdW and 0.16 (18%) in RPBE. On average rev-vdW-DF2 put the 7 from the gas 0.56 eV (77%) too low, the 5 splittings on the surface 0.29 eV (31%) too low and the 3 recombinations 0.28 eV (22%) too high. In rev-vdW-DF2, 29 differences between them of over 0.2 eV (0.87 on average) were 58% off, and 86% had the right sign. So rev-vdW-DF2 missed our pass mark (0.2 eV and 25%, with differences under 50% off and 85% right in sign). RPBE met it. Trends between faces are barely tested. No measured case had a halogen, a precursor or a large ligand, or was on Mo or a silicide.", "A random 162 steps were searched again on PET-MAD alone, about three times as hard and from another seed. In rev-vdW-DF2 its top was over 0.1 eV lower (about 14% of a typical barrier) in 24, and that much higher in 11. Only 10 of the lower ones were converged saddles that lead to the products, and those were at most 0.5 eV lower.", "As a test of the program alone, VASP made r²SCAN+rVV10 single points on the same structures for 1099 steps of smaller fragments without spin. Its barriers differed from our DFT code's by a mean 0.004 eV (0.6% of their mean size), and by at most 0.03."], "outcome": "The top is a saddle that was converged on DFT's forces, with a negative curvature along its mode. DFT relaxations from its two sides gave the structures before and after it. Those could stop at 0.05 eV/Å, so either may be a shelf and no true minimum.", "top_above_the_reactants_eV": {"rev-vdW-DF2": 1.44, "r²SCAN+rVV10": 1.63, "optB88-vdW": 1.47, "RPBE": 1.45, "range": "0.19 eV, 13% of their mean size (0.19 eV without RPBE)"}, "reaction_energy_eV": {"rev-vdW-DF2": 0.23, "r²SCAN+rVV10": 0.29, "optB88-vdW": 0.24, "RPBE": 0.15, "range": "0.14 eV, 62% of their mean size (0.06 eV without RPBE)", "signs": "agree"}, "rates": {"about": "By transition-state theory, at kT/h over the highest in free energy of the top and the two sides, with no tunnelling, diffusion or count of equivalent paths. Where two fragments meet, a constant is per site, and is to be multiplied by both coverages. The adsorbate's atoms vibrate harmonically on a rigid slab, with imaginary modes and those under 50 cm⁻¹ raised to that, which understates the entropy of what is loosely bound.", "°C": [200, 300, 400], "forward": {"rev-vdW-DF2_zero_point_change_to_the_top_eV": -0.17, "rev-vdW-DF2_prefactor_over_the_top_at_300_°C_per_s": "1.2e+13", "log10_rate_constant_per_s": {"rev-vdW-DF2": [-0.6, 1.8, 3.5], "r²SCAN+rVV10": [-2.5, 0.2, 2.2], "optB88-vdW": [-0.8, 1.6, 3.4], "RPBE": [-0.6, 1.8, 3.5], "range": [1.9, 1.6, 1.3], "range_without_RPBE": [1.9, 1.6, 1.3]}}, "backward": {"rev-vdW-DF2_zero_point_change_to_the_top_eV": -0.08, "rev-vdW-DF2_prefactor_over_the_top_at_300_°C_per_s": "7.6e+11", "log10_rate_constant_per_s": {"rev-vdW-DF2": [-0.2, 1.9, 3.3], "r²SCAN+rVV10": [-1.5, 0.8, 2.4], "optB88-vdW": [-0.3, 1.8, 3.2], "RPBE": [-1.0, 1.2, 2.8], "range": [1.3, 1.1, 0.9], "range_without_RPBE": [1.3, 1.1, 0.9]}}}, "in_rev-vdW-DF2": {"apart": {"NH2*": "N to 1 Si and 1 Ti", "O*": "O to 1 Si and 2 Ti", "NH*": "N to 1 Si and 2 Ti", "OH*": "O to 1 Ti"}, "along_the_path": {"before": {"eV_against_the_top_on_the_structures_mesh": -0.3, "parting_N1–H2_Å": 1.04, "forming_H2–O4_Å": 2.11, "bonded": "N to 1 Si and 1 Ti; O to 1 Ti"}, "top": {"eV_against_the_top_on_the_structures_mesh": 0.0, "parting_N1–H2_Å": 1.34, "forming_H2–O4_Å": 1.2, "bonded": "N to 1 Si and 1 Ti; O to 1 Ti"}, "after": {"eV_against_the_top_on_the_structures_mesh": -0.55, "parting_N1–H2_Å": 4.24, "forming_H2–O4_Å": 0.96, "bonded": "N to 1 Si and 1 Ti; O to 1 Ti"}}, "at_the_top": {"bonds_to_the_slab_Å": {"N1–Si(s)": [1.8], "N1–Ti(s)": [2.15], "O4–Ti(s)": [1.77]}, "own_bonds_Å": {"N1–H2": 1.34, "N1–H3": 1.03, "H2–O4": 1.2}, "bader_charge_e": -1.76, "bader_charges_e": {"N1": -1.6, "H2": 0.55, "H3": 0.35, "O4": -1.06}, "work_function_eV": {"clean": 4.38, "with_it": 4.59}, "d_band_centre_of_the_bonded_atoms_when_clean_eV": 0.95, "largest_move_of_a_slab_atom_Å": 0.28, "wavenumbers_cm-1": "1187i 135 204 330 444 615 674 725 853 1206 1418 3308", "structure_Å": "N1 0.00 0.00 1.21; H2 -0.64 -1.15 1.45; H3 0.13 0.49 2.11; O4 -1.22 -2.20 1.47; Si(s) -0.80 1.08 0.00; Ti(s) 1.77 -0.06 -0.01; Ti(s) -1.73 -3.18 0.08"}}, "run_times": ["a search for a fragment's poses with the learned potential PET-MAD (75 atoms): 142 s on 16 vCPUs (Intel Xeon).", "a search for a step's saddles with the learned potential PET-MAD (76 atoms): 772 s on 16 vCPUs (AMD EPYC).", "rev-vdW-DF2 search for a saddle and its ends in our DFT code, with the learned potential PET-MAD choosing the steps (76 atoms): 541 s on 16 vCPUs (AMD EPYC).", "rev-vdW-DF2 relaxation of a slab in our DFT code (72 atoms): 31 s on 16 vCPUs (AMD EPYC).", "rev-vdW-DF2 single point on a slab in our DFT code, with a search for lower electronic states, 3 runs (72 to 76 atoms): 17 to 210 s each on 16 vCPUs (AMD EPYC, Intel Xeon).", "r²SCAN+rVV10 single point on a slab in our DFT code, with a search for lower electronic states, 2 runs (72 to 76 atoms): 91 to 97 s each on 16 vCPUs (AMD EPYC).", "optB88-vdW single point on a slab in our DFT code, with a search for lower electronic states, 2 runs (72 to 76 atoms): 41 to 78 s each on 16 vCPUs (AMD EPYC, Intel Xeon).", "RPBE single point on a slab in our DFT code, with a search for lower electronic states, 2 runs (72 to 76 atoms): 28 to 38 s each on 16 vCPUs (AMD EPYC, Intel Xeon).", "searches for saddles and their ends with a learned potential, and not DFT (76 atoms): 26 s on one shared H100.", "rev-vdW-DF2 force constants of an adsorbate by finite differences in our DFT code (76 atoms): 287 s on 16 vCPUs (AMD EPYC)."]}